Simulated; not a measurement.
{"formula": "HfZrCu", "space_group": "P4/mmm", "property": "relaxed structure and formation energy", "method": {"name": "r²SCAN", "program": "dft", "known_error": "On alloys and other crystals with few anions or none in our tests, it missed measured formation enthalpies by 0.05 eV per atom and volumes by 1.5% on average. Its competing phases and elements may have used any of our builds. Put on one zero, their energies agreed within 0.13 meV per atom in nine of ten, but about one magnetic run in fifty ended in another state."}, "notes": ["A learned potential took the relaxation's first steps, and DFT finished it. No distortion of lower symmetry was looked for, except any that an order of spins or orbitals brings, so the crystal may be unstable against one.", "The values with spin–orbit coupling rest on a further run, with no atom moved. All the others leave it out.", "The hull is built from a list of measured and predicted phases of these elements, in the same method. Most of those were relaxed by a learned potential and then loosely by DFT, which in a few left the potential's cell as it was.", "In our tests the cohesive energies of 22 transition metals missed by 0.4 eV per atom on average, and a compound carries its elements' errors in proportion.", "The states at the Fermi level are averaged over about 0.1 eV.", "A label such as Cu1 counts that element's sites, in the structure's order.", "The formation energy is relative to hcp Hf, ω-Zr (lower in r²SCAN than its usual form) and fcc Cu."], "structure": {"cell": {"a": 3.187, "c": 11.176}, "sites": [["Hf", "2g", 0, 0, 0.3475], ["Zr", "2h", 0.5, 0.5, 0.1573], ["Cu", "1a", 0, 0, 0], ["Cu", "1d", 0.5, 0.5, 0.5]], "relaxed_in": "r²SCAN", "before_relaxation": {"source": "a calculated one from the Open Quantum Materials Database", "space_group": "P4/mmm", "cell": {"a": 3.201, "c": 11.122}, "sites": [["Hf", "2g", 0, 0, 0.3459], ["Zr", "2h", 0.5, 0.5, 0.156], ["Cu", "1a", 0, 0, 0], ["Cu", "1d", 0.5, 0.5, 0.5]]}}, "values": {"formation_energy_eV_per_atom": -0.141, "energy_above_hull_meV_per_atom": 0, "cohesive_energy_eV_per_atom": 5.46, "band_gap_eV": 0.0, "states_at_fermi_level_per_eV_per_atom": 0.47, "unenhanced_sommerfeld_coefficient_mJ_per_K2_per_mol_of_atoms": 1.12, "density_g_per_cm3": 9.75, "volume_Å3_per_atom": 18.92, "magnetic_order": "none", "formation_energy_with_spin_orbit_eV_per_atom": -0.144, "band_gap_with_spin_orbit_eV": 0.0, "states_at_fermi_level_with_spin_orbit_per_eV_per_atom": 0.48, "dimensions_of_bonding": 3, "is_polar": false, "nearest_neighbours_Å": {"Hf–Cu": 2.83, "Zr–Cu": 2.86}, "neighbours": {"Hf": "4 Cu at 2.83 Å, 4 Zr at 3.10 Å and 5 Hf (4 at 3.19 and 1 at 3.41 Å)", "Zr": "4 Cu at 2.86 Å, 4 Hf at 3.10 Å and 5 Zr (4 at 3.19 and 1 at 3.52 Å)", "Cu1": "8 Zr at 2.86 Å and 4 Cu at 3.19 Å [distorted cuboctahedron]", "Cu2": "8 Hf at 2.83 Å and 4 Cu at 3.19 Å [distorted cuboctahedron]"}, "lowest_mixture_of_other_formulas": [{"formula": "Hf3ZrCu2", "space_group": "P4mm", "share_of_atoms": 0.5, "formation_energy_eV_per_atom": -0.148, "structure_is_from": "OQMD"}, {"formula": "HfZr3Cu2", "space_group": "P4mm", "share_of_atoms": 0.5, "formation_energy_eV_per_atom": -0.135, "structure_is_from": "OQMD"}], "energy_above_that_mixture_meV_per_atom": 0}, "notes_on_the_results": {"notes": ["Another structure of this formula, one from OQMD in space group I4mm, lies 2 meV per atom below the crystal, which counts as a tie, and has nearly the same volume.", "No lower state came from starting with parallel or opposed spins."]}, "run_times": {"relaxation_and_ground_state": ["The learned potential PET-MAD, first guess at the structure, which DFT may not use (6 atoms): 12 s on 4 vCPUs (AMD EPYC).", "r²SCAN single point, 11 runs: from 9 s (6 atoms, 288 k-points, light settings) to 34 s (12 atoms, 144 k-points, spin-polarised, light settings) on 4 vCPUs (AMD EPYC), summing to 2.9 min.", "r²SCAN relaxation (6 atoms, 324 k-points, 5 steps): 17 s on 4 vCPUs (AMD EPYC).", "r²SCAN single point with band energies (6 atoms, 392 k-points, bands at 196 k-points): 21 s on 4 vCPUs (AMD EPYC).", "r²SCAN single point with density of states (6 atoms, 243 k-points, 1,944-point k-mesh for the density of states): 15 s on 4 vCPUs (AMD EPYC).", "r²SCAN+SOC single point with density of states (6 atoms, 243 k-points, 1,944-point k-mesh for the density of states): 20 s on 16 vCPUs (AMD EPYC).", "Together these used 21 vCPU-minutes."]}}